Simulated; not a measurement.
{"formula": "Na3AlF6", "space_group": "P2_1/c", "property": "relaxed structure and ground state", "method": {"name": "r²SCAN", "program": "dft", "in_general": "The crystal is relaxed with density functional theory in a plane-wave PAW code, using r²SCAN, a meta-GGA functional, with spin. DFT starts from a learned potential's guess (PET-MAD or PET-OMat) where that lies near the starting structure, and from the starting structure too where the guess goes far. A few collinear magnetic orders are tried wherever a moment survives, and the relaxation keeps the starting symmetry unless such an order lowers it. All this is at 0 K, for perfectly ordered crystals, without zero-point energy, spin–orbit coupling, a Hubbard U or long-range dispersion forces."}, "structure": {"cell": {"a": 5.354, "b": 5.585, "c": 9.361, "beta": 124.57}, "sites": [["Na", "2a", 0, 0, 0], ["Na", "4e", 0.2289, 0.0582, 0.7467], ["Al", "2d", 0.5, 0, 0.5], ["F", "4e", 0.1767, 0.1749, 0.4512], ["F", "4e", 0.2687, 0.7307, 0.4333], ["F", "4e", 0.3897, 0.0478, 0.2799]], "relaxed_in": "r²SCAN", "starting_structure": "a measured one from the Crystallography Open Database", "before_relaxation": {"space_group": "P2_1/c", "cell": {"a": 5.405, "b": 5.593, "c": 9.448, "beta": 124.71}, "sites": [["Na", "2a", 0, 0, 0], ["Na", "4e", 0.2344, 0.052, 0.7482], ["Al", "2d", 0.5, 0, 0.5], ["F", "4e", 0.1785, 0.1765, 0.453], ["F", "4e", 0.2715, 0.7285, 0.4362], ["F", "4e", 0.3848, 0.0436, 0.2818]]}}, "values": {"volume_Å3_per_atom": 11.53, "density_g_per_cm3": 3.02, "formation_energy_eV_per_atom": -3.403, "cohesive_energy_eV_per_atom": 4.61, "band_gap_eV": 7.98, "least_direct_gap_eV": 8.04, "magnetic_order": "none"}, "measured": ["Measured at an unlisted temperature: a = 5.405 Å, b = 5.593 Å, c = 9.448 Å and β = 124.71° (Ross et al., Journal of Solid State Chemistry, 2003; COD 9012281). The relaxed volume is 1.8% smaller. In the measured cell, the relaxed fractional coordinates put every atom within 0.05 Å of its measured place."], "notes_on_the_results": {"notes": ["Relaxed Na₃AlF₆: space group P2_1/c, 20 atoms in the primitive cell, 11.53 Å³ per atom, 3.02 g/cm³", "Neighbours: Na1 has 6 F (2 at 2.21, 2 at 2.25 and 2 at 2.27 Å) [NaF₆ octahedron, angles 85 to 95°]. Na2 has 8 F at 2.27 to 2.83 Å [1 more F at 3.23 Å]. Al has 6 F (4 at 1.81 and 2 at 1.82 Å) [AlF₆ octahedron]. F1 has 1 Al at 1.81 Å and 4 Na at 2.21 to 2.70 Å. F2 has 1 Al at 1.82 Å and 4 Na (3 at 2.27 to 2.50 and 1 at 2.83 Å). F3 has 1 Al at 1.81 Å and 3 Na (1 at 2.25, 1 at 2.27 and 1 at 2.32 Å). The shortest Na–Na distance is 3.12 Å and Na–Al 3.15 Å.", "Formation energy: −3.403 eV per atom, from bcc Na (space group Im-3m), fcc Al (space group Fm-3m) and F₂ molecules.", "Cohesive energy: 4.61 eV per atom, from free atoms. The elements' own are Na 1.08, Al 3.59, F 0.88.", "Magnetism: no moments survive from a start with parallel spins.", "Band gap (r²SCAN): 7.98 eV, indirect, from the zone-boundary point k = (0.5, 0, 0) to Γ. The least direct gap is 8.04 eV, at Γ. Here k is in the reciprocal axes of the conventional cell."]}, "run_times": {"this_calculation": ["r²SCAN single point (20 atoms, 36 k-points, spin-polarised): 21 s on 4 vCPUs (AMD EPYC).", "r²SCAN single point (20 atoms, 180 k-points): 11 s on 16 vCPUs (AMD EPYC).", "r²SCAN relaxation (20 atoms, 36 k-points, 4 steps): 9 s on 16 vCPUs (AMD EPYC).", "r²SCAN single point with band energies (20 atoms, 36 k-points, bands at 97 k-points): 10 s on 16 vCPUs (Intel Xeon).", "r²SCAN single point with band energies (20 atoms, 36 k-points, bands at 20 k-points): 17 s on 4 vCPUs (Intel Xeon).", "Together these used 11 vCPU-minutes."]}}